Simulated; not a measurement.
{"formula": "MnFeTe2", "space_group": "P-4m2", "property": "refractive index and optical absorption", "method": {"name": "r²SCAN+rVV10 by independent particles, moved to HSE06's gap, without excitons, local fields, phonons or spin–orbit coupling", "program": "dft", "known_error": "We have no test on magnets, and in our tests on 54 other crystals with direct gaps over 1.2 eV, it missed the refractive index measured below the gap by 3% on average."}, "notes": ["HSE06 can open a false gap in a magnetic chalcogenide, pnictide or intermetallic compound of V, Cr, Fe, Co or Ni that is really a metal, or make a real gap far too wide: in one of our tests three times the measured one.", "The onsets share the error of HSE06's gap. In our tests on 44 magnetic insulators of 3d metals, HSE06 missed the measured gap, mostly an edge of absorption, by 0.7 eV on average, and was usually too wide.", "The remaining notes are on the crystal's structure and ground state.", "r²SCAN's large moments can open a gap in a chalcogenide or pnictide of Fe, Co or Ni that is really a metal, as FeSe is, though a real gap may also be over twice as wide.", "r²SCAN+rVV10 can choose the wrong magnetic order, or give one to a crystal that really has none."], "caution": "Some of these results are doubtful; see the notes after them.", "structure": {"cell": {"a": 4.12, "c": 6.298}, "sites": [["Mn", "1a", 0, 0, 0], ["Fe", "1b", 0.5, 0.5, 0], ["Te", "2g", 0, 0.5, 0.2716]], "relaxed_in": "r²SCAN+rVV10", "starting_structure": "a calculated one from the Alexandria database"}, "values": {"refractive_index_at_long_wavelengths": 2.95, "electronic_permittivity": 8.75, "refractive_index_at_589_nm": 3.88, "refractive_index_at_589_nm_by_polarisation": {"across c": 4.03, "along c": 3.19}, "birefringence_at_long_wavelengths": 0.416, "birefringence_at_589_nm": 1.325, "abbe_number": null, "onset_of_direct_absorption_at_1_per_μm_eV": 2.02, "onset_above_band_gap_eV": 0.42, "onset_of_direct_absorption_at_10_per_μm_eV": 2.04, "direct_absorption_at_589_nm_per_μm": 29, "efficiency_of_an_ideal_solar_cell_0.5_μm_thick_by_direct_absorption_percent": 16.8}, "ground_state": {"method": "r²SCAN+rVV10", "program": "dft", "energy_above_hull_meV_per_atom": 71, "magnetic_order": "antiferromagnetic", "kind_of_order_is_decided_in_this_method": false}, "notes_on_the_results": {"notes": ["Every transition is moved up by 1.28 eV, which makes the least direct gap 2.02 eV, as in HSE06. The band gap in HSE06 is 1.60 eV, and without phonons nothing is absorbed between the two.", "The transition across r²SCAN+rVV10's least direct gap is weak: its Kane energy 2|p|²/m is 0.07 eV, as a mean over polarisations (0.11 across c and 0.00 along c). No transition at that point up to 3.0 eV higher has a mean Kane energy of 1 eV. But absorption is strong just above that gap, so the transition across the least direct gap doesn't describe the edge.", "The polarisations' onsets lie close together: their spread, from where one reaches 1 per μm to where all do, is 0.03 eV.", "Up to 9 eV, the mean ε₂, smoothed by 0.1 eV, has 5 peaks, of which the lowest in energy and the most prominent are 6.1 at 2.1 eV, 8.9 at 2.9 eV, 11 at 4.2 eV and 8.1 at 6.8 eV.", "Light of 589 nm lies above the direct gap, so the index there is the real part of a complex one, which we haven't tested and which can change fast with the wavelength. The mean index doesn't rise from 656 nm to 486, where it is 3.59 and 3.38, so it has no Abbe number.", "The mean indices, the absorption, its onsets and the efficiency are from n and k averaged over the three principal polarisations, whose permittivities are the eigenvalues of the complex tensor. The electronic permittivity is the mean of those eigenvalues in the static limit, and so needn't be the mean index squared. At 589 nm the three polarisations have indices of 3.19, 3.94 and 4.52, and coefficients 4πk/λ of 4.4, 7.1 and 74 per μm. The calculated state has less symmetry than the space group, so the principal polarisations aren't those that the space group singles out, and this spectrum is that of one domain. A figure across c is from ε averaged over that plane. Where the polarisations differ much, a real film or powder can be far from their mean, depending on its grains' size and orientation.", "Sunlight (AM1.5G) offers 25.5 mA/cm² above the band gap of 1.60 eV, of which a film 500 nm thick on a mirror, with no reflection at its front, absorbs 14.2 by direct transitions. With only the radiative loss of a perfect absorber with that gap, a film's efficiency would be 16.8%. With so indirect a gap a real film also absorbs with a phonon's help, as silicon does, and could be far more efficient. That is as uncertain as the absorption near the edge.", "The shift exceeds the gap that it corrects, so the strength of the absorption near the edge is uncertain. Where that absorption is strong, the index is uncertain too, even at long wavelengths. In a magnet one shift for all transitions is crude, and those within an ion's own shell, which colour many such crystals, are missing. Its magnetic order, with its orbitals, has less symmetry than the given structure, and so adds to any difference between polarisations. Domains, or warmth, would average that part out. Local fields would lower the index and the absorption most for light polarised perpendicular to its layers. In our tests on four layered semiconductors, that index less the one within the layers was 0.2 to 0.6 too high, so a large birefringence may be half the real one, and a small one many times too small or of the wrong sign. If p, d or f levels of Te form a band edge, spin–orbit coupling mixes them, which can brighten a weak or forbidden transition, though not one that parity forbids.", "The order of its spins splits polarisations that the given structure makes alike, so the spread of the onsets is unsure, and the birefringence may owe something to that order.", "The remaining notes are on the crystal's structure and ground state.", "The magnetic order is undecided, since the states that were compared may fill their orbitals differently.", "In its magnetic order, a distortion strains the crystal by up to 2.7%, which is averaged out in the structure that is given."]}, "run_times": {"this_property": ["HSE06 single point with band energies (8 atoms, 32 k-points, bands at 7 k-points, spin-polarised): 41 s on 16 vCPUs (AMD EPYC).", "r²SCAN+rVV10 single point with independent-particle optics (8 atoms, 256 k-points, 122 bands, k·p interpolation between the k-points, spin-polarised): 53 s on 16 vCPUs (AMD EPYC).", "r²SCAN+rVV10 single point with independent-particle optics (8 atoms, 256 k-points, 1 k-point for the optics, 33 empty bands, spin-polarised): 41 s on 16 vCPUs (AMD EPYC).", "Together these used 36 vCPU-minutes."]}}